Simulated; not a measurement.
{"formula": "Fe2V2O7", "space_group": "C2/m", "property": "phonon spectrum", "method": {"name": "harmonic phonons by finite displacements in r²SCAN+U", "program": "The DFT code for the forces and phonopy 4.13 for the interpolation, with our own scripts for the force constants and sums", "known_error": "In our tests of r²SCAN on magnetic insulators, mostly with a U, the highest optical frequency at Γ, without any longitudinal shift, was typically 1% from the measured one and at worst 35% (17 crystals), and the entropy, which lacks the spins' part, up to 22% too low (4)."}, "notes": ["The force constants are from frozen waves at 6 distinct wavevectors, on a superlattice that is at least 9 Å across.", "The LO–TO splitting is from Born charges and ε∞ found by perturbation theory with PBEsol+U, on the crystal as relaxed in PBEsol+U, with a U of 3.5 eV on Fe and 2.4 eV on V, so the longitudinal modes and the highest frequency are less sure than the rest.", "The optical frequencies at Γ are without the shift of the longitudinal modes.", "The sums over the modes are given whether or not the crystal survives to each temperature, and leave out anharmonicity, thermal expansion and the spins' part.", "An instability between the calculated wavevectors could be missed, as could a weak one to a uniform strain.", "The Debye temperature is that of a Debye spectrum with the same mean frequency, and can lie far from the usual one, which rests on the sound waves.", "The dispersion's lines are in the reciprocal axes of the conventional cell, and run from Γ up to the wave that doubles the primitive cell. A point with * is interpolated, which is least sure for the lowest branches, and can make a real mode imaginary. At ζ = 0 the longitudinal modes have their shift for that direction. On a superlattice under 10 Å across, a low mode with * can be off by half or more, as one was in our test of HfVGe. Here the interpolation may well make the lowest modes too soft.", "Wavevectors q are in the reciprocal axes of the conventional cell. After ≡ comes the shortest equivalent one.", "The remaining notes are on the crystal's structure and ground state.", "In our tests on oxides, the gap in r²SCAN with a U missed measured ones by 0.5 eV on average, and was about as often too wide as too narrow.", "r²SCAN+U can choose the wrong magnetic order, or give one to a crystal that really has none."], "caution": "Some of these results are doubtful; see the notes after them.", "values": {"has_imaginary_modes": false, "highest_frequency_cm-1": 974, "optical_frequencies_at_gamma_cm-1": [75, 104, 109, 122, 155, 180, 183, 198, 200, 252, 269, 271, 287, 287, 314, 333, 335, 356, 372, 392, 420, 471, 487, 628, 729, 736, 773, 830, 845, 889], "highest_longitudinal_frequency_at_gamma_cm-1": 974, "frequencies_at_zone_boundary_cm-1": {"q = (1/2, 1/2, 1/2)": [32, 81, 82, 94, 134, 141, 145, 156, 175, 200, 210, 212, 242, 242, 252, 300, 307, 328, 335, 345, 348, 379, 420, 445, 453, 460, 683, 722, 756, 821, 825, 878, 924], "q = (1, 0, 1/2) ≡ (0, 1, 1/2)": [32, 54, 73, 120, 124, 127, 132, 148, 158, 161, 184, 226, 245, 270, 279, 292, 296, 329, 333, 345, 350, 356, 400, 426, 431, 500, 651, 734, 740, 775, 859, 883, 896], "q = (1/2, 1/2, 0)": [54, 59, 83, 102, 125, 131, 132, 153, 167, 172, 211, 214, 238, 239, 268, 304, 317, 324, 324, 360, 366, 379, 406, 440, 440, 482, 676, 727, 766, 810, 844, 856, 947], "q = (0, 0, 1/2)": [72, 80, 86, 99, 118, 118, 172, 177, 188, 194, 200, 227, 238, 239, 245, 259, 298, 305, 340, 343, 387, 390, 405, 416, 442, 498, 670, 730, 751, 803, 810, 892, 923], "q = (1, 0, 0) ≡ (0, 1, 0)": [73, 85, 93, 111, 121, 124, 141, 162, 182, 192, 205, 206, 232, 239, 239, 260, 309, 316, 343, 345, 382, 384, 393, 411, 439, 496, 657, 710, 778, 783, 815, 900, 911]}, "dispersion_cm-1": {"(ζ, 0, 0)": {"ζ = 0": [0, 0, 0, 104, 109, 122, 148, 156, 180, 183, 200, 206, 252, 271, 287, 287, 290, 333, 335, 350, 356, 372, 392, 448, 471, 487, 711, 729, 773, 797, 830, 845, 953], "ζ = 1/2*": [39, 76, 88, 91, 115, 134, 139, 151, 163, 182, 195, 197, 246, 250, 281, 287, 309, 321, 353, 360, 362, 373, 407, 435, 453, 484, 699, 721, 762, 794, 833, 873, 952], "ζ = 1": [73, 85, 93, 111, 121, 124, 141, 162, 182, 192, 205, 206, 232, 239, 239, 260, 309, 316, 343, 345, 382, 384, 393, 411, 439, 496, 657, 710, 778, 783, 815, 900, 911]}, "(0, ζ, 0)": {"ζ = 0": [0, 0, 0, 75, 104, 122, 142, 155, 180, 183, 198, 200, 252, 269, 287, 287, 294, 314, 333, 335, 356, 372, 392, 420, 474, 487, 628, 736, 773, 830, 845, 876, 889], "ζ = 1/2*": [24, 54, 84, 96, 111, 134, 147, 151, 166, 185, 204, 221, 232, 252, 274, 290, 297, 301, 336, 338, 375, 379, 380, 421, 458, 492, 638, 725, 778, 806, 825, 895, 898], "ζ = 1": [73, 85, 93, 111, 121, 124, 141, 162, 182, 192, 205, 206, 232, 239, 239, 260, 309, 316, 343, 345, 382, 384, 393, 411, 439, 496, 657, 710, 778, 783, 815, 900, 911]}, "(0, 0, ζ)": {"ζ = 0": [0, 0, 0, 76, 104, 109, 122, 173, 180, 183, 200, 252, 261, 271, 283, 287, 287, 315, 333, 335, 356, 372, 392, 420, 471, 487, 632, 729, 773, 830, 845, 860, 911], "ζ = 1/4*": [47, 57, 80, 95, 107, 109, 141, 156, 187, 197, 206, 233, 236, 258, 269, 290, 290, 314, 324, 339, 376, 382, 397, 413, 462, 493, 647, 739, 755, 818, 821, 882, 917], "ζ = 1/2": [72, 80, 86, 99, 118, 118, 172, 177, 188, 194, 200, 227, 238, 239, 245, 259, 298, 305, 340, 343, 387, 390, 405, 416, 442, 498, 670, 730, 751, 803, 810, 892, 923]}}, "density_of_states": {"bin_width_cm-1": 50, "percent_of_modes": [2, 8, 11, 10, 10, 7, 10, 8, 7, 4, 0, 0, 0, 2, 4, 4, 4, 4, 3, 0]}, "mean_frequency_cm-1": 366, "mean_frequency_by_element_cm-1": {"Fe": 174, "V": 391, "O": 414}, "debye_temperature_of_the_mean_frequency_K": 702, "widest_gap_cm-1": 127, "branch_groups": [{"branches": 26, "range_cm-1": [0, 500], "kinetic_energy_percent": {"O": 60, "Fe": 23, "V": 17}}, {"branches": 7, "range_cm-1": [627, 974], "kinetic_energy_percent": {"O": 77, "V": 22}}], "zero_point_energy_meV_per_atom": 68.1, "vibrational_free_energy_meV_per_atom": {"50 K": 68, "100 K": 66, "200 K": 55, "298 K": 37, "600 K": -54, "1000 K": -229}, "vibrational_entropy_J_per_K_mol_atoms": {"50 K": 1.8, "100 K": 5.9, "200 K": 14.2, "298 K": 21.1, "600 K": 35.9, "1000 K": 47.9}, "isochoric_heat_capacity_J_per_K_mol_atoms": {"50 K": 3.5, "100 K": 8.7, "200 K": 15.4, "298 K": 18.9, "600 K": 22.9, "1000 K": 24.1}, "isochoric_specific_heat_at_298_K_J_per_g_K": 0.637, "mean_on_site_force_constant_N_per_m": {"Fe": 123, "V": 668, "O": 223}, "rms_displacement_along_one_axis_at_298_K_Å": null, "rms_displacement_along_one_axis_at_0_K_Å": null, "rms_displacement_by_axis_at_298_K_Å": null}, "structure": {"cell": {"a": 6.408, "b": 8.749, "c": 4.922, "beta": 101.19}, "sites": [["Fe", "4g", 0, 0.3108, 0], ["V", "4i", 0.247, 0, 0.3979], ["O", "2c", 0, 0, 0.5], ["O", "4i", 0.4163, 0, 0.7199], ["O", "8j", 0.2367, 0.1638, 0.2062]], "relaxed_in": "r²SCAN+U (U = 2.5 eV on Fe and 1 eV on V)", "starting_structure": "a calculated one from the Open Quantum Materials Database"}, "ground_state": {"method": "r²SCAN+U", "program": "dft", "energy_above_hull_meV_per_atom": 33, "magnetic_order": "antiferromagnetic"}, "notes_on_the_results": {"notes": ["No mode is imaginary at the wavevectors that were calculated. Between them the interpolation dips to 39i cm⁻¹ in a few modes, which is probably its own error. Calculated directly at q = (0, 2/5, 1/5), where it gave 39i, the lowest mode is 48 cm⁻¹.", "The zone's boundary is listed only where a wave doubles the cell. The softest mode there has 43% of its kinetic energy on O, 42% on V and 15% on Fe. O moves furthest.", "The displacements are unsettled and may be far off, and the sums at 50 to 200 K are less sure than the rest, since they rest on the longest waves, which the interpolation makes too soft.", "The forces are those of its calculated antiferromagnetic order at 0 K."]}, "run_times": {"this_property": ["r²SCAN+U single point, 91 runs (spin-polarised): from 25 s (22 atoms, 240 k-points) to 10 min (44 atoms, 120 k-points) on 16 vCPUs, summing to 4.2 h.", "r²SCAN+U single point, 17 runs (110 atoms, 48 k-points, spin-polarised): 4.9 to 7.6 min each on 32 vCPUs, summing to 1.7 h.", "PBEsol+U single point, 4 runs (22 atoms, spin-polarised): from 8 s (18 k-points, light settings) to 14 s (45 k-points) on 4 vCPUs (AMD EPYC), summing to 41 s.", "PBEsol+U single point, 2 runs (22 atoms, spin-polarised): 13 s (144 k-points) and 14 s (147 k-points) on 16 vCPUs (AMD EPYC).", "PBEsol+U search for the lowest filling of the orbitals, 2 runs (22 atoms, 12 k-points, spin-polarised, light settings): 11 to 39 s each on 4 vCPUs (AMD EPYC).", "PBEsol+U relaxation, 2 runs (22 atoms, spin-polarised): 10 s (72 k-points, 2 steps) and 16 s (45 k-points, 6 steps) on 16 vCPUs.", "PBEsol+U single point with band energies, 2 runs (22 atoms, 147 k-points, spin-polarised): 14 s (bands at 21 k-points) and 25 s (bands at 147 k-points) on 16 vCPUs (AMD EPYC).", "PBEsol+U DFPT permittivity and Born charges with their ground state (22 atoms, 96 k-points, 384-point k-mesh for the field's response in a reduced basis, spin-polarised): 11 min on 16 vCPUs (AMD EPYC).", "phonopy, phonon spectrum and thermal properties from given force constants (11 atoms): 3 s on 4 vCPUs (AMD EPYC).", "phonopy, phonon density of states from given force constants (11 atoms): 2 s on 4 vCPUs (AMD EPYC).", "phonopy, phonon dispersion from given force constants (11 atoms): 1 s on 4 vCPUs (AMD EPYC).", "Together these used 126 vCPU-hours."]}}